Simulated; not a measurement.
{"formula": "SrNiIrP2", "space_group": "I-4m2", "property": "relaxed structure and formation energy", "method": {"name": "r²SCAN", "program": "dft", "known_error": "On compounds other than oxides and halides in our tests, it missed measured formation enthalpies by 0.06 eV per atom and volumes by 1.6% on average. Its competing phases and elements may have used any of our builds. Put on one zero, their energies agreed within 0.13 meV per atom in nine of ten, but about one magnetic run in fifty ended in another state."}, "notes": ["A learned potential took the relaxation's first steps, and DFT finished it. No distortion of lower symmetry was looked for, except any that an order of spins or orbitals brings, so the crystal may be unstable against one.", "The values with spin–orbit coupling rest on a further run, with no atom moved. All the others leave it out.", "The hull is built from a list of measured and predicted phases of these elements, in the same method. Most of those were relaxed by a learned potential and then loosely by DFT, which in a few left the potential's cell as it was.", "In our tests the cohesive energies of 22 transition metals missed by 0.4 eV per atom on average, and a compound carries its elements' errors in proportion.", "The states at the Fermi level are averaged over about 0.1 eV.", "Our list of phases has no other structure of this formula, so none was compared."], "caution": "Some of these results are doubtful; see the notes after them.", "structure": {"cell": {"a": 3.916, "c": 11.691}, "sites": [["Sr", "2a", 0, 0, 0], ["Ni", "2c", 0, 0.5, 0.25], ["Ir", "2d", 0, 0.5, 0.75], ["P", "4e", 0, 0, 0.3538]], "relaxed_in": "r²SCAN", "before_relaxation": {"source": "a calculated one from the Alexandria database", "space_group": "I-4m2", "cell": {"a": 3.945, "c": 11.645}, "sites": [["Sr", "2a", 0, 0, 0], ["Ni", "2c", 0, 0.5, 0.25], ["Ir", "2d", 0, 0.5, 0.75], ["P", "4e", 0, 0, 0.356]]}}, "values": {"formation_energy_eV_per_atom": -0.858, "energy_above_hull_meV_per_atom": 101, "cohesive_energy_eV_per_atom": 4.93, "band_gap_eV": 0.0, "states_at_fermi_level_per_eV_per_atom": 0.6, "unenhanced_sommerfeld_coefficient_mJ_per_K2_per_mol_of_atoms": 1.41, "density_g_per_cm3": 7.42, "volume_Å3_per_atom": 17.93, "magnetic_order": "none", "formation_energy_with_spin_orbit_eV_per_atom": -0.854, "band_gap_with_spin_orbit_eV": 0.0, "states_at_fermi_level_with_spin_orbit_per_eV_per_atom": 0.6, "dimensions_of_bonding": 3, "is_polar": false, "nearest_neighbours_Å": {"Ir–P": 2.3, "Ni–P": 2.3, "Sr–P": 3.25}, "neighbours": {"Sr": "8 P at 3.25 Å [SrP₈ cube]", "Ni": "4 P at 2.30 Å and 4 Ir at 2.77 Å [NiP₄ tetrahedron, angles 106 to 116°]", "Ir": "4 P at 2.30 Å and 4 Ni at 2.77 Å [IrP₄ tetrahedron, angles 106 to 116°]", "P": "2 Ni at 2.30 Å, 2 Ir at 2.30 Å and 4 Sr at 3.25 Å"}, "shortest_distances_of_other_pairs_Å": {"Sr–Ni": 3.52, "Sr–Ir": 3.52, "Sr–Sr": 3.92, "Ni–Ni": 3.92, "Ir–Ir": 3.92}, "lowest_mixture_of_other_formulas": [{"formula": "SrIr2P2", "space_group": "P3_221", "share_of_atoms": 0.467, "formation_energy_eV_per_atom": -1.037, "structure_is_from": "the Materials Project"}, {"formula": "SrNi5P3", "space_group": "Cmcm", "share_of_atoms": 0.36, "formation_energy_eV_per_atom": -0.764, "structure_is_from": "the Materials Project"}, {"formula": "SrP", "space_group": "P-62m", "share_of_atoms": 0.133, "formation_energy_eV_per_atom": -1.251, "structure_is_from": "the Materials Project"}, {"formula": "IrP2", "space_group": "P2_1/c", "share_of_atoms": 0.04, "formation_energy_eV_per_atom": -0.829, "structure_is_from": "the Materials Project"}], "energy_above_that_mixture_meV_per_atom": 101}, "notes_on_the_results": {"notes": ["In a separate calculation of its elastic constants at 0 K, a strain lowered the structure's energy, so it came out mechanically unstable. These values are for it undistorted.", "Through its 8 P, Sr shares faces with 4 Sr, edges with 4 Sr, 4 Ni and 4 Ir, and corners with 8 Ni and 8 Ir. Through its 4 P, Ni shares edges with 4 Sr and 4 Ir, and corners with 8 Sr and 4 Ni (Ni–P–Ni 116°). Through its 4 P, Ir shares edges with 4 Sr and 4 Ni, and corners with 8 Sr and 4 Ir (Ir–P–Ir 116°).", "The formation energy is relative to fcc Sr (ferromagnetic in r²SCAN, unlike the real metal; the moments lower that metal by about 8 meV per Sr atom), ferromagnetic fcc Ni, fcc Ir and black P (measured enthalpies usually start from red P or else from white P, which lies higher).", "No lower state came from starting with parallel or opposed spins. The first, coarse run had moments, which died in the relaxation."]}, "run_times": {"relaxation_and_ground_state": ["The learned potential PET-OMat, first guess at the structure, which DFT may not use (5 atoms): 9 s on 4 vCPUs (AMD EPYC).", "r²SCAN single point, 10 runs: from 7 s (5 atoms, 100 k-points, spin-polarised) to 31 s (10 atoms, 200 k-points, spin-polarised, light settings) on 4 vCPUs, summing to 2.4 min.", "r²SCAN single point (10 atoms, 288 k-points, spin-polarised, light settings): 50 s on 16 vCPUs (Intel Xeon).", "r²SCAN relaxation, 3 runs (5 atoms): from 15 s (972 k-points, 4 steps) to 25 s (400 k-points, spin-polarised, 5 steps) on 4 vCPUs (AMD EPYC), summing to 61 s.", "r²SCAN single point with band energies (5 atoms, 512 k-points, bands at 210 k-points): 22 s on 4 vCPUs (Intel Xeon).", "r²SCAN single point with density of states (5 atoms, 243 k-points, 1,944-point k-mesh for the density of states): 14 s on 4 vCPUs (AMD EPYC).", "r²SCAN+SOC single point with density of states (5 atoms, 243 k-points, 1,944-point k-mesh for the density of states): 13 s on 16 vCPUs (AMD EPYC).", "Together these used 33 vCPU-minutes."]}}